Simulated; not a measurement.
{"formula": "NH6AsO4", "space_group": "I-42d", "property": "relaxed structure and ground state", "method": {"name": "PBE+D3", "program": "dft", "in_general": "The crystal is relaxed with density functional theory in a plane-wave PAW code, using PBE+D3, with spin. That is PBE, a GGA functional, with the D3(BJ) correction for dispersion forces. DFT starts from a learned potential's guess (PET-MAD or PET-OMat) where that lies near the starting structure, and from the starting structure too where the guess goes far. A few collinear magnetic orders are tried wherever a moment survives, and the relaxation keeps the starting symmetry unless such an order lowers it. All this is at 0 K, for perfectly ordered crystals, without zero-point energy, spin–orbit coupling or a Hubbard U.", "caveats": ["In the real crystal, the H of each of the shortest hydrogen bonds lies in one of two places at random. Here it lies midway between them."]}, "values": {"volume_Å3_per_atom": 9.45, "density_g_per_cm3": 2.33, "formation_energy_eV_per_atom": -0.923, "band_gap_eV": 4.35, "least_direct_gap_eV": 4.42, "magnetic_order": "none"}, "structure": {"cell": {"a": 7.58, "c": 7.892}, "sites": [["N", "4a", 0, 0, 0], ["H", "8d", 0.3423, 0.25, 0.125], ["H", "16e", 0.0195, 0.6118, 0.324], ["As", "4b", 0, 0, 0.5], ["O", "16e", 0.0903, 0.664, 0.8714]], "relaxed_in": "PBE+D3", "starting_structure": "a calculated one from the Materials Project", "before_relaxation": {"space_group": "I-42d", "cell": {"a": 7.633, "c": 8.01}, "sites": [["N", "4a", 0, 0, 0], ["H", "8d", 0.3428, 0.25, 0.125], ["H", "16e", 0.0155, 0.6114, 0.323], ["As", "4b", 0, 0, 0.5], ["O", "16e", 0.0913, 0.6644, 0.8693]]}}, "notes_on_the_results": {"notes": ["Relaxed NH₆AsO₄: space group I-42d, 24 atoms in the primitive cell, 9.45 Å³ per atom, 2.33 g/cm³", "Neighbours: N has 4 H at 1.04 Å. H1 has 2 O at 1.21 Å (175° apart). H2 has 1 N at 1.04 Å, and faces 1 O at 1.83 Å (N–H···O 158°). As has 4 O at 1.71 Å [AsO₄ tetrahedron]. O has 1 H at 1.21 Å and 1 As at 1.71 Å.", "Formation energy: −0.923 eV per atom, from N₂ molecules, H₂ molecules, grey As (space group R-3m) and O₂ molecules.", "Magnetism: no moments survive from a start with parallel spins.", "Band gap (PBE+D3): 4.35 eV, indirect, from a point near k = (0.4, 0.4, 0) to Γ. The least direct gap is 4.42 eV, at Γ. Here k is in the reciprocal axes of the conventional cell."]}, "run_times": {"this_calculation": ["PBE+D3 single point (24 atoms, 45 k-points, spin-polarised): 10 s on 4 vCPUs (AMD EPYC).", "PBE+D3 relaxation (24 atoms, 45 k-points, 9 steps): 26 s on 4 vCPUs (AMD EPYC).", "PBE+D3 relaxation (24 atoms, 192 k-points, 2 steps): 12 s on 16 vCPUs (AMD EPYC).", "PBE+D3 single point with band energies, 2 runs (24 atoms, 45 k-points): 8 s (bands at 37 k-points) and 10 s (bands at 14 k-points) on 4 vCPUs.", "s-dftd3, D3 dispersion energies at several volumes (24 atoms): 1 s on 4 vCPUs (Intel Xeon).", "Together these used 6.9 vCPU-minutes."]}}